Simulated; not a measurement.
{"material": "CuZn(110) on VB(101) (CrB structure)", "family": "metal films on borides", "design": {"metal": "CuZn(110)", "substrate": "VB(101)"}, "interface": "CuZn(110) on VB(101) (CrB structure)", "metal_structure": "caesium chloride", "model": "A clean film on a clean face, at 0 K. It is strained to a common cell with at least six of its atoms to a layer, and never to a smaller one or a multiple of that, even where the two lattices match, so it usually meets the face at many different sites. The work of adhesion is the work to part them, or twice the metal's surface energy if that is less. The contact angle follows from it by the Young–Dupré equation.", "method": "r²SCAN+rVV10 with PAW at 450 eV, in the DFT code. The learned potential PET-MAD searched for the face's reconstruction and the film's placing, and DFT relaxed the lowest that it found, with the ceramic's lower half held and the film's outer layers rigid. There is no dipole correction. Each material's crystal and surface energy, and an insulator's band edges, were calculated once beforehand, and aren't among this design's timed runs.", "check_against_measurements": {"summary": "The work of adhesion was compared with published wetting, mostly read at second hand (Samsonov 1973, Passerone 2006 and 2007, and others). Nearly all is of liquid drops, whose works were divided by 0.78, the median ratio of the liquids' measured tensions to the calculated surface energies. On 18 pairs, changes were 1.21 J/m² off, against 1.36 for predicting none. All 18 were calculated to wet fully, though 13 were measured at over 90°, perhaps on oxidised faces. Each value is then twice the metal's surface energy, whatever the substrate. With one disputed pair, Cu on TiB₂, the method is no better than predicting no change. The height is unchecked. Those pairs are all on TiB₂, ZrB₂ and HfB₂, so the other borides are unchecked, as are films of Sb, Bi and compounds.", "properties": {"work of adhesion": {"bar": "missed, with an error in a change of 1.21 J/m² where at most 0.45 was allowed, and 55% of signs right where 80% were needed", "least_change_taken_as_resolved": "1.3 J/m²"}}}, "known_limit": "The work to part is the strained film's, while the metal's surface energy is the unstrained one. The contact angle, the cap on the work of adhesion and any interface energy therefore mix the two, and may be biased where the strain changes the film's area by over 5%, as it does in this cell. The size of that bias wasn't calculated.", "warnings": ["The film is perfectly ordered, and none of its elements is let gather at a face. Its contact angle is only formal."], "work_of_adhesion_J_per_m2": 3.12, "work_to_part_J_per_m2": 3.12, "work_to_part_before_sides_relax_J_per_m2": 3.88, "work_to_part_by_PET_MAD_J_per_m2": 2.8, "given_back_as_sides_relax_J_per_m2": {"film": 0.67, "ceramic": 0.09}, "contact_angle_degrees": 21, "metal_surface_energy_J_per_m2": 1.61, "ceramic_surface_energy_mean_of_both_faces_J_per_m2": 3.91, "first_layer_above_highest_ceramic_atom_angstrom": 1.7, "first_layer_to_nearest_ceramic_atom": {"Cu–V": {"least_angstrom": 2.46, "mean_angstrom": 2.67, "film_atoms": 6, "film_atoms_near_the_least": 5, "near_means_within_angstrom": 0.35}, "Cu–B": {"least_angstrom": 2.06, "mean_angstrom": 2.36, "film_atoms": 6, "film_atoms_near_the_least": 4, "near_means_within_angstrom": 0.35}, "Zn–V": {"least_angstrom": 2.5, "mean_angstrom": 2.63, "film_atoms": 6, "film_atoms_near_the_least": 6, "near_means_within_angstrom": 0.35}, "Zn–B": {"least_angstrom": 2.14, "mean_angstrom": 2.34, "film_atoms": 6, "film_atoms_near_the_least": 5, "near_means_within_angstrom": 0.35}}, "in_the_top_angstrom_of_a_cell_of_the_bare_face": "4 B and 2 V", "area_angstrom2": 67.6, "film_principal_strains": [-0.0276, -0.0301], "angle_as_laid_between_film_shortest_in_plane_bond_and_face_shortest_repeat_degrees": 54.8, "k_mesh": [3, 3, 1], "crystals": ["VB is indexed in Cmcm, with a = 3.025 Å, b = 7.993 Å, c = 2.954 Å, as DFT relaxed it. It started from the Crystallography Open Database's entry 2107291, which PET-MAD relaxed first.", "CuZn is indexed in Pm-3m, with a = 2.906 Å, as DFT relaxed it. It started from the Crystallography Open Database's entry 9008814, which PET-MAD relaxed first."], "structure_relaxed_by_PET_MAD": {"cell_angstrom": [[0.0, 7.993, 0.0], [-8.457, 0.0, 0.0], [0.0, 0.0, 26.705]], "elements": ["V", "V", "V", "V", "B", "B", "B", "B", "V", "V", "V", "V", "B", "B", "B", "B", "V", "V", "V", "V", "B", "B", "B", "B", "V", "V", "V", "V", "B", "B", "B", "B", "V", "V", "B", "B", "V", "V", "B", "B", "V", "V", "V", "V", "B", "B", "B", "B", "V", "V", "V", "V", "B", "B", "B", "B", "V", "V", "V", "V", "B", "B", "B", "B", "Zn", "Zn", "Zn", "Zn", "Zn", "Zn", "Cu", "Cu", "Cu", "Cu", "Cu", "Cu", "Zn", "Zn", "Zn", "Zn", "Zn", "Zn", "Cu", "Cu", "Cu", "Cu", "Cu", "Cu", "Zn", "Zn", "Zn", "Zn", "Zn", "Zn", "Cu", "Cu", "Cu", "Cu", "Cu", "Cu", "Zn", "Zn", "Zn", "Zn", "Zn", "Zn", "Cu", "Cu", "Cu", "Cu", "Cu", "Cu"], "positions_angstrom": [[-3.676, 5.207, 5.536], [-7.904, 5.207, 5.536], [-1.561, 6.782, 5.536], [-5.79, 6.782, 5.536], [-3.634, 7.44, 5.5], [-7.862, 7.44, 5.5], [-1.52, 4.549, 5.5], [-5.748, 4.549, 5.5], [-2.591, 1.156, 6.544], [-6.819, 1.156, 6.544], [-0.477, 2.84, 6.545], [-4.705, 2.84, 6.545], [-2.584, 3.463, 6.384], [-6.813, 3.463, 6.384], [-0.47, 0.533, 6.384], [-4.698, 0.533, 6.384], [-1.497, 5.187, 7.592], [-5.725, 5.187, 7.592], [-3.611, 6.803, 7.592], [-7.839, 6.803, 7.592], [-1.49, 7.508, 7.57], [-5.718, 7.508, 7.57], [-3.604, 4.482, 7.57], [-7.833, 4.482, 7.57], [-0.416, 1.181, 8.627], [-4.645, 1.181, 8.627], [-2.53, 2.816, 8.627], [-6.759, 2.816, 8.627], [-0.416, 3.495, 8.627], [-4.645, 3.495, 8.627], [-2.53, 0.502, 8.627], [-6.759, 0.502, 8.627], [-3.556, 5.181, 9.715], [-7.791, 5.181, 9.718], [-3.559, 7.49, 9.702], [-7.789, 7.482, 9.716], [-1.447, 6.813, 9.718], [-5.675, 6.807, 9.714], [-1.443, 4.503, 9.708], [-5.672, 4.507, 9.699], [-2.476, 1.187, 10.754], [-6.709, 1.175, 10.745], [-0.36, 2.823, 10.763], [-4.588, 2.818, 10.738], [-2.472, 3.498, 10.763], [-6.707, 3.51, 10.741], [-0.364, 0.497, 10.762], [-4.595, 0.503, 10.746], [-1.42, 5.17, 11.824], [-5.611, 5.165, 11.811], [-3.53, 6.852, 11.814], [-7.753, 6.812, 11.87], [-1.418, 7.512, 11.853], [-5.63, 7.498, 11.836], [-3.519, 4.486, 11.846], [-7.732, 4.498, 11.872], [-0.285, 1.184, 12.829], [-4.58, 1.244, 12.8], [-2.413, 2.806, 12.863], [-6.66, 2.761, 12.76], [-0.293, 3.443, 12.875], [-4.563, 3.428, 12.811], [-2.465, 0.616, 12.86], [-6.676, 0.513, 12.836], [-9.748, 9.039, 15.128], [-9.635, 12.738, 14.476], [-12.229, 8.473, 15.043], [-12.108, 13.205, 13.969], [-14.92, 9.129, 14.897], [-15.495, 13.001, 14.068], [-8.17, 10.912, 14.946], [-7.972, 7.211, 14.809], [-11.236, 10.995, 15.307], [-10.183, 6.95, 13.853], [-13.598, 11.19, 14.823], [-13.98, 6.954, 13.883], [-9.555, 11.338, 17.078], [-9.609, 7.227, 16.975], [-12.566, 11.56, 17.177], [-12.46, 7.13, 17.136], [-15.163, 11.399, 16.971], [-15.151, 7.201, 17.007], [-8.072, 9.263, 16.992], [-8.162, 13.281, 16.448], [-11.093, 9.3, 17.158], [-11.05, 13.308, 16.387], [-13.752, 9.322, 17.064], [-13.813, 13.4, 15.944], [-9.605, 9.29, 19.15], [-9.605, 13.287, 19.15], [-12.424, 9.29, 19.15], [-12.424, 13.287, 19.15], [-15.243, 9.29, 19.15], [-15.243, 13.287, 19.15], [-8.195, 11.288, 19.15], [-8.195, 7.292, 19.15], [-11.014, 11.288, 19.15], [-11.014, 7.292, 19.15], [-13.833, 11.288, 19.15], [-13.833, 7.292, 19.15], [-9.605, 11.288, 21.205], [-9.605, 7.292, 21.205], [-12.424, 11.288, 21.205], [-12.424, 7.292, 21.205], [-15.243, 11.288, 21.205], [-15.243, 7.292, 21.205], [-8.195, 9.29, 21.205], [-8.195, 13.287, 21.205], [-11.014, 9.29, 21.205], [-11.014, 13.287, 21.205], [-13.833, 9.29, 21.205], [-13.833, 13.287, 21.205]]}, "structure_relaxed_by_DFT": {"cell_angstrom": [[0.0, 7.993, 0.0], [-8.457, 0.0, 0.0], [0.0, 0.0, 26.705]], "elements": ["V", "V", "V", "V", "B", "B", "B", "B", "V", "V", "V", "V", "B", "B", "B", "B", "V", "V", "V", "V", "B", "B", "B", "B", "V", "V", "V", "V", "B", "B", "B", "B", "V", "V", "B", "B", "V", "V", "B", "B", "V", "V", "V", "V", "B", "B", "B", "B", "V", "V", "V", "V", "B", "B", "B", "B", "V", "V", "V", "V", "B", "B", "B", "B", "Zn", "Zn", "Zn", "Zn", "Zn", "Zn", "Cu", "Cu", "Cu", "Cu", "Cu", "Cu", "Zn", "Zn", "Zn", "Zn", "Zn", "Zn", "Cu", "Cu", "Cu", "Cu", "Cu", "Cu", "Zn", "Zn", "Zn", "Zn", "Zn", "Zn", "Cu", "Cu", "Cu", "Cu", "Cu", "Cu", "Zn", "Zn", "Zn", "Zn", "Zn", "Zn", "Cu", "Cu", "Cu", "Cu", "Cu", "Cu"], "positions_angstrom": [[-3.676, 5.207, 5.536], [-7.904, 5.207, 5.536], [-1.561, 6.782, 5.536], [-5.79, 6.782, 5.536], [-3.634, 7.44, 5.5], [-7.862, 7.44, 5.5], [-1.52, 4.549, 5.5], [-5.748, 4.549, 5.5], [-2.591, 1.156, 6.544], [-6.819, 1.156, 6.544], [-0.477, 2.84, 6.545], [-4.705, 2.84, 6.545], [-2.584, 3.463, 6.384], [-6.813, 3.463, 6.384], [-0.47, 0.533, 6.384], [-4.698, 0.533, 6.384], [-1.497, 5.187, 7.592], [-5.725, 5.187, 7.592], [-3.611, 6.803, 7.592], [-7.839, 6.803, 7.592], [-1.49, 7.508, 7.57], [-5.718, 7.508, 7.57], [-3.604, 4.482, 7.57], [-7.833, 4.482, 7.57], [-0.416, 1.181, 8.627], [-4.645, 1.181, 8.627], [-2.53, 2.816, 8.627], [-6.759, 2.816, 8.627], [-0.416, 3.495, 8.627], [-4.645, 3.495, 8.627], [-2.53, 0.502, 8.627], [-6.759, 0.502, 8.627], [-3.563, 5.179, 9.708], [-7.794, 5.179, 9.703], [-3.562, 7.493, 9.702], [-7.793, 7.485, 9.711], [-1.452, 6.815, 9.709], [-5.681, 6.811, 9.704], [-1.446, 4.501, 9.706], [-5.674, 4.501, 9.695], [-2.476, 1.194, 10.73], [-6.713, 1.184, 10.716], [-0.362, 2.824, 10.745], [-4.588, 2.815, 10.716], [-2.476, 3.505, 10.754], [-6.711, 3.508, 10.723], [-0.372, 0.497, 10.74], [-4.6, 0.502, 10.727], [-1.416, 5.168, 11.811], [-5.616, 5.16, 11.796], [-3.528, 6.858, 11.808], [-7.759, 6.83, 11.839], [-1.418, 7.517, 11.837], [-5.631, 7.501, 11.829], [-3.52, 4.495, 11.855], [-7.727, 4.512, 11.872], [-0.282, 1.184, 12.793], [-4.582, 1.251, 12.763], [-2.41, 2.816, 12.841], [-6.654, 2.761, 12.735], [-0.276, 3.448, 12.87], [-4.557, 3.434, 12.803], [-2.468, 0.63, 12.873], [-6.673, 0.514, 12.818], [-9.757, 9.067, 15.073], [-9.603, 12.78, 14.498], [-12.194, 8.402, 14.961], [-12.088, 13.216, 14.005], [-14.922, 9.117, 14.857], [-15.491, 12.998, 14.081], [-8.175, 10.905, 14.88], [-7.981, 7.193, 14.782], [-11.223, 11.038, 15.261], [-10.166, 6.951, 13.819], [-13.588, 11.182, 14.791], [-13.979, 6.934, 13.863], [-9.522, 11.262, 17.013], [-9.602, 7.265, 16.896], [-12.564, 11.528, 17.118], [-12.444, 7.123, 17.078], [-15.153, 11.374, 16.877], [-15.126, 7.193, 16.941], [-8.033, 9.236, 16.894], [-8.171, 13.276, 16.506], [-11.117, 9.301, 17.074], [-10.976, 13.267, 16.511], [-13.734, 9.308, 16.976], [-13.788, 13.388, 15.924], [-9.596, 9.296, 19.074], [-9.596, 13.292, 19.074], [-12.415, 9.296, 19.074], [-12.415, 13.292, 19.074], [-15.234, 9.296, 19.074], [-15.234, 13.292, 19.074], [-8.186, 11.294, 19.074], [-8.186, 7.297, 19.074], [-11.005, 11.294, 19.074], [-11.005, 7.297, 19.074], [-13.824, 11.294, 19.074], [-13.824, 7.297, 19.074], [-9.596, 11.294, 21.129], [-9.596, 7.297, 21.129], [-12.415, 11.294, 21.129], [-12.415, 7.297, 21.129], [-15.234, 11.294, 21.129], [-15.234, 7.297, 21.129], [-8.186, 9.296, 21.129], [-8.186, 13.292, 21.129], [-11.005, 9.296, 21.129], [-11.005, 13.292, 21.129], [-13.824, 9.296, 21.129], [-13.824, 13.292, 21.129]]}, "run_times": ["search of a film's placings with PET-MAD (112 atoms): 100 s on 16 vCPUs (AMD EPYC).", "r²SCAN+rVV10 relaxation of a slab, 5 runs (48 to 112 atoms): 33 to 1,024 s each on 16 vCPUs (AMD EPYC, Intel Xeon)."]}